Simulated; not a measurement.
{"formula": "UCuGa", "space_group": "P6_3/mmc", "property": "magnetic ground state among collinear orders", "method": {"name": "r²SCAN", "program": "dft", "known_error": "On compounds of Ce, Yb and the actinides in our tests, it told rightly whether a magnet has a net moment or is an antiferromagnet in 29 of 41, and gave moments to 30 of 43 that have no magnetic order."}, "notes": ["The moments are spins alone, and a site's is that within a sphere whose radius is about 0.4 of its atom's shortest bond.", "The values with spin–orbit coupling rest on a further run, with no atom moved and the spins started along c. All the others leave it out.", "A partly filled 5f shell has several states in r²SCAN, and a calculation can end in one that is up to 0.1 eV per atom above the lowest, with another gap and another ranking of the magnetic orders. In our tests, r²SCAN's volumes for metals with moments on uranium ran from 4% too small to 7% too large.", "The moments on uranium are the spins alone, without the orbital moment, which opposes the spin and is usually as large or larger. The real moments on uranium, and their order, may be quite different, and in many such metals they vanish.", "The fillings of the 5f orbitals in these states weren't compared, so some of the difference between them may not be a coupling of the spins.", "DFT can miss strong correlation in the 5f bands of uranium, so the real states at the Fermi level may be quite different.", "r²SCAN can give a metal moments that are too large, or that the real one lacks, and can choose the wrong order."], "caution": "Some of these results are doubtful; see the notes after them.", "structure": {"cell": {"a": 4.62, "c": 5.722}, "sites": [["U", "2a", 0, 0, 0], ["Cu", "2c", "1/3", "2/3", 0.25], ["Ga", "2d", "1/3", "2/3", 0.75]], "relaxed_in": "r²SCAN", "starting_structure": "a calculated one from the Materials Project"}, "values": {"magnetic_order": "antiferromagnetic", "kind_of_order_is_decided_in_this_method": true, "net_moment_μB_per_formula_unit": 0.0, "site_moments_μB": {"U": [2.32, -2.32]}, "with_spin_orbit": {"sizes_of_spin_moments_μB": {"U": 2.14}}, "without_it_on_the_same_k_points": {"sizes_of_spin_moments_μB": {"U": 2.29}}, "list_of_orders": [{"order": "the ground state's order (spins opposed in none of the U–U pairs at 2.86 Å and 2/3 at 4.63 Å)", "energy_meV_per_magnetic_atom": -41}, {"order": "spins opposed in none of the U–U pairs at 2.86 Å and 1/3 at 4.63 Å", "energy_meV_per_magnetic_atom": -28}, {"order": "parallel spins", "energy_meV_per_magnetic_atom": 0}, {"order": "spins opposed in half of the U–U pairs at 2.86 Å and 2/3 at 4.63 Å", "energy_meV_per_magnetic_atom": 61}, {"order": "spins opposed in all of the U–U pairs at 2.86 Å and 2/3 at 4.63 Å", "energy_meV_per_magnetic_atom": 251}]}, "ground_state": {"method": "r²SCAN", "program": "dft", "energy_above_hull_meV_per_atom": 0}, "notes_on_the_results": {"notes": ["By their coarse meshes of k-points, the list's energies can be several meV off.", "Learned potentials relaxed some other structures of this formula and put them higher, and DFT didn't calculate them, so one may still be lower.", "Spins are parallel out to 2.86 Å, and opposed in 2/3 of the U–U pairs at 4.62 Å and in 2/3 at 5.43 Å. The spins form alternating (100) layers, 4.0 Å apart.", "This is the lowest state found from eight collinear starts. The list's distances and energies, per U, are from rougher runs with fewer k-points, on the structure relaxed from parallel spins. With the two compared states relaxed and with the full k-points, this state lies 37 meV per U below parallel spins. The list leaves out further states, from +122 up."]}}